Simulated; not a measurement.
{"series": "Pt(cod)* (cod is 1,5-cyclooctadiene, C8H12), on the clean faces of conductors", "what_changes": "the face", "about": "These values are gathered from the members' own records, and the series may have further members that aren't given here. A pair of members is compared in the methods that have both. The methods disagree on it if two put it in opposite orders, each by more than any stated margin, and it's otherwise too close to tell if one is within that margin. Signs are counted likewise. A percentage is null where the mean size is within the margin. Agreement between methods doesn't show that they're right.", "quantities": [{"quantity": "the energy of Pt(solid) + 8 CH4(g) → Pt(cod)* + 10 H2(g), in eV", "methods_and_checks": ["Plane-wave PAW DFT. rev-vdW-DF2 made the structures and vibrations, from starts that learned potentials proposed, and r²SCAN+rVV10, optB88-vdW and RPBE are single points on those structures. optB88-vdW is close kin to rev-vdW-DF2, so their agreement shows little, and RPBE has no dispersion, so it binds large fragments too weakly. A star marks what is adsorbed. Each fragment is alone in its cell on a clean face, where a film that grows is crowded and rough. Energies are electronic, with no zero-point energy unless they say so. Against 9 binding energies of H, O and small molecules on Ru, Rh and Ir, derived from measurements, the mean absolute error was 0.33 eV (29% of the mean size) in rev-vdW-DF2, 0.49 (43%) in r²SCAN+rVV10, 0.33 (29%) in optB88-vdW and 0.29 (25%) in RPBE. In rev-vdW-DF2, all of them were too strong. RPBE's error is mostly that of NH₃ and two alkanes, which it binds too weakly or not at all. In rev-vdW-DF2, 7 differences between them of over 0.2 eV (0.61 on average) were 25% off, and 100% had the right sign. So rev-vdW-DF2 missed our pass mark (0.2 eV and 25%, with differences under 50% off and 85% right in sign). Trends between faces are barely tested. No measured case had a halogen, a precursor or a large ligand, or was on Mo or a compound. In all 26 whole reactions that were checked against tabulated enthalpies (of metal halides, carbonyls and RuO₄), all four methods put the way from the gaseous precursor to the film too far uphill, by a mean 1.6 to 1.9 eV a molecule (47% to 57% of the mean size). Their spread doesn't show this error, and how it's shared among the steps is unknown."], "members": [{"member": "Pt(111)", "rev-vdW-DF2": 6.01, "r²SCAN+rVV10": 6.68, "optB88-vdW": 5.93, "RPBE": 8.26}, {"member": "PtSi(011)", "rev-vdW-DF2": 6.21, "r²SCAN+rVV10": 6.84, "optB88-vdW": 6.21, "RPBE": 8.22}], "agreement": {"margin": 0.05, "all methods but RPBE": {"on_each_member's_sign": {"agree": 2, "disagree": 0}, "on_each_pair's_order": {"agree": 1, "disagree": 0}}, "all methods": {"on_each_member's_sign": {"agree": 2, "disagree": 0}, "on_each_pair's_order": {"agree": 0, "disagree": 0, "too_close_to_tell": 1}}, "r²SCAN+rVV10 against rev-vdW-DF2": {"on_each_member's_sign": {"agree": 2, "disagree": 0}, "on_each_pair's_order": {"agree": 1, "disagree": 0}, "mean_difference": 0.65, "mean_absolute_difference_as_percent_of_the_mean_size": 10.6, "mean_absolute_difference_in_changes_between_members_as_percent_of_their_mean_size": 20.0}, "optB88-vdW against rev-vdW-DF2": {"on_each_member's_sign": {"agree": 2, "disagree": 0}, "on_each_pair's_order": {"agree": 1, "disagree": 0}, "mean_difference": -0.04, "mean_absolute_difference_as_percent_of_the_mean_size": 0.7, "mean_absolute_difference_in_changes_between_members_as_percent_of_their_mean_size": 40.0}, "RPBE against rev-vdW-DF2": {"on_each_member's_sign": {"agree": 2, "disagree": 0}, "on_each_pair's_order": {"agree": 0, "disagree": 0, "too_close_to_tell": 1}, "mean_difference": 2.13, "mean_absolute_difference_as_percent_of_the_mean_size": 34.9, "mean_absolute_difference_in_changes_between_members_as_percent_of_their_mean_size": 120.0}}}]}